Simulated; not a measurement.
{"what": "the Ga 2p and N 1s XPS lines at a defect", "defect": "a dangling bond on Ga, backed by three N", "place": "0.6 Å into the GaN from interface 1, GaN(1-100) under SiO₂", "stack": "SiO₂ on GaN(1-100)", "series": ["XPS lines: the dangling bonds of one stack, in a stack of SiO₂ on GaN(1-100)"], "model": "The clean cell has 269 atoms and is 12.7 × 10.4 Å in the plane. It repeats 13 Å of GaN and 12 Å of amorphous SiO₂, with no vacuum. In the plane the GaN has r²SCAN's lattice constant (a = 3.184 Å). The film is one small, fully bonded network of about 2.2 g/cm³, which stands in for the glass. Each face has seven Ga–O and seven N–Si bonds to the film. The cell is one of 48 networks that were annealed by switching bonds under a model of springs, with four H atoms on chosen sorts of site. The learned potential PET-MAD relaxed the lowest, and r²SCAN chose among eight for a low energy, a clean gap, a small field in the channel and a usual density. The cell was aged until 47 anneals and pushes with PET-MAD proposed nothing that r²SCAN put 0.01 eV lower. r²SCAN then relaxed its atoms and its period. A real interface has many local structures, and this is only one.", "method": "XPS binding energies by ΔSCF in VASP 6.6.1, with plane waves to 420 eV and PAW potentials, in the screened hybrid HSE06, the meta-GGA r²SCAN and the GGA PBEsol, each self-consistent. A binding energy is the total energy with one core electron taken from one atom, less the ground state's, with the atoms held. The valence electrons relax about the hole. The hole is spherical and has no spin, and the other core electrons are frozen, so there are no multiplets, spin–orbit splittings, satellites or widths. The structures were relaxed beforehand in our DFT code's HSE06. The runs have the one k-point (¼, ¼, ¼). The electron leaves the cell, and the hole's periodic images are removed by this study's own solution of Komsa and Pasquarello's model, with the layers' calculated optical permittivities. That leaves a lone hole at its nearest interface, with the thick layer on each side going on for ever, and with any layer of under 8.5 Å between them as it is. No layer has free carriers. The defect has the lowest form that a search found near its site, from starts that were built by rule or proposed by learned potentials. It's named as it was built, and its bonds show what it became. Only a few of the added and near atoms have a hole. Most near ones were picked for a bond to an added atom or for the largest change of their potential in our DFT code, so they aren't typical. Each charge has the spin that a search for lower electronic states found in our DFT code, and keeps it with the hole. Of the charges that stayed at the defect, those given are up to three that HSE06 has lowest as the Fermi level crosses the gap of GaN, with the one at its top, and the neutral one of a bare O vacancy. None under −4 was tried, and those over +4 only for some impurities and added protons. The defect's own images are removed by that model too, with static permittivities, and its cell is lined up with the clean stack at the far atoms. The PAW files are Ga_d, H, N, O and Si_GW. VASP's warning from BRMIX comes once, as a charged cell's run starts from neutral atoms' densities, and is harmless there. Where mixing didn't settle, a run went on by direct minimisation, and any error from FEXCP is that first try's.", "known_errors": "Against measurements, this study's HSE06 values (r²SCAN's at metals) were off on average by 0.32 eV (28.4%) in 55 shifts of atoms at interfaces or defects (with the right sign in 50 of the 51 of 0.3 eV or more), 0.33 eV (12.1%) in 16 shifts between layers (with the right sign in 16 of the 16 of 0.3 eV or more) and 0.42 eV (42% of a typical shift of 1 eV) in 38 lines counted from another element's or from a metal's Fermi level. Our marks are 25% with nine right signs in ten for each of the first two groups, and 0.5 eV for the third. By those, the first misses. Without GeO₂'s values, whose miss led us to change Ge's PAW file, the first group was 0.29 eV (26.6%) off, and the first misses. 49 more measured values have no calculated one. A measured peak's assignment to a bonding is itself often inferred, and some were measured on another shell, as Ga's and Ge's 3d. Of the shifts in the first two groups, Ga's 6 were 0.39 eV (55%) off, too small. As a test of the frozen core, HSE06's shifts between gas molecules were set against all-electron ΔSCF in PySCF: Ga 2p was, on average over 2 shifts, 0.08 eV (5%) too large; N 1s was, on average over 5 shifts, 0.07 eV (2%) off. In r²SCAN, a cell of twice the area moved six shifts in three clean stacks by up to 0.04 eV (4% of a shift of 1 eV), and a 4 × 4 mesh of k-points by up to 0.01. A shift between two layers includes this model's interface dipole. Its error can only be judged from the band offsets, which have the functional's own error too. Over this study's defects the size checks average 0.02, 0.03 and 0.07 eV at charges 0, ±1 and ±2 (about 9, 3 and 6% of the initial-state changes), though far-reaching forms have none. At ±3 and ±4, where few have one, the correction for the defect's images averages 0.4 eV (25%). No higher charge has one, so those are the least sure. ", "notes": ["An unpaired electron splits the lines of the atoms that it lies on, and the values are of the mean."], "conventions": "A shift is positive where the binding energy is higher, and counts from a layer's mean line in the clean stack: Ga 2p and N 1s from that of the GaN. A mean line is that of the layer's regular inner atoms, with their mean initial state and the mean screening of up to three of them. A shift's initial-state part is that of the core's Kohn–Sham level in the ground state, and its final-state part is the rest, which comes from how the hole is screened. Each binding energy is calculated as a difference from the same line in a gas, and put on an absolute scale by the measured N 1s at 405.56 eV in NH₃ (as given in Huang, J. Chem. Theory Comput., 20, 7990, 2024). A shift uses no measured value. The valence edge of GaN is its bulk's, at the layer's middle in the clean stack, in each functional's own bands, and a crystal's includes spin–orbit coupling. Its distance from this cell's last filled level is our DFT code's, with r²SCAN's for PBEsol. A measurement from the Fermi level is higher by that level's height over the edge. An IAO charge is an atom's charge in our DFT code's intrinsic atomic orbitals, in HSE06, without the hole. Atoms keep their numbers in the clean stack. A depth counts from the plane that divides two layers, which an interface's own atoms can lie on either side of. Both interfaces are GaN(1-100) under SiO₂. Added atoms follow the last. A change is an atom's binding energy with the defect, less its own in the clean stack. Places in Å count from the defect's centre, with z across the layers. A size check is what a cell of twice the area, relaxed again, would add to a line's initial-state part, going by the potential at that atom in our DFT code's HSE06. The values don't include it.", "mean_lines_of_the_clean_stack": [{"line": "Ga 2p", "layer": "GaN", "inner_atoms": 48, "of_which_a_hole_counts_in_the_mean": 1, "shift_eV": "the zero", "Ga 2p binding energy from the valence edge of GaN, less that of gaseous GaCl₃ from the vacuum, eV": {"HSE06": -11.11, "r²SCAN": -10.53, "PBEsol": -10.19}, "standard_deviation_of_their_initial_state_shifts_in_PBEsol_eV": 0.05, "slope_of_the_layer's_initial_state_shifts_along_z_in_PBEsol_eV_per_nm": 0.0, "part of the line that is screening by the other layers, in the continuum model, eV": 0.05}, {"line": "N 1s", "layer": "GaN", "inner_atoms": 48, "of_which_a_hole_counts_in_the_mean": 1, "shift_eV": "the zero", "N 1s binding energy from the valence edge of GaN, eV": {"HSE06": 395.31, "r²SCAN": 395.77, "PBEsol": 396.25}, "standard_deviation_of_their_initial_state_shifts_in_PBEsol_eV": 0.05, "slope_of_the_layer's_initial_state_shifts_along_z_in_PBEsol_eV_per_nm": 0.0, "part of the line that is screening by the other layers, in the continuum model, eV": 0.05}], "the_same_atoms_in_the_clean_stack": [{"atom": "Ga149", "place": "0.7 Å into the GaN from interface 1", "bonds_angstrom": {"H161": 1.521, "N132": 1.966, "N139": 1.969, "N151": 1.991}, "iao_charge": 0.64, "Ga 2p shift, eV": {"HSE06": -0.41, "r²SCAN": -0.36, "PBEsol": -0.35}, "parts_of_PBEsol's_shift_eV": {"initial_state": -0.43, "final_state": 0.08}}, {"atom": "N151", "place": "0.9 Å into the GaN from interface 1", "bonds_angstrom": {"Si172": 1.761, "Ga129": 1.914, "Ga133": 1.918, "Ga149": 1.991}, "iao_charge": -0.94, "N 1s shift, eV": {"HSE06": 0.0, "r²SCAN": 0.01, "PBEsol": -0.02}, "parts_of_PBEsol's_shift_eV": {"initial_state": -0.47, "final_state": 0.45}}], "with_the_defect": [{"charge": "+1", "net_spin_moment_mu_B": 0, "Fermi levels at which our DFT code's HSE06 has it lowest of the charges that stayed at the defect, in eV over the valence edge of GaN where that layer comes nearest, in a gap of 3.21 eV": [0.0, 2.85], "place": "1.0 Å into the GaN from interface 1", "atoms_with_a_hole": [{"atom": "Ga149", "which": "0.0 Å from the defect's centre", "place": "1.0 Å into the GaN from interface 1", "bonds_angstrom": {"N132": 1.862, "N139": 1.863, "N151": 1.883}, "bond_angles_degrees": [116, 116, 117], "iao_charge": 0.99, "Ga 2p shift, eV": {"HSE06": 1.75, "r²SCAN": 1.61, "PBEsol": 1.5}, "parts_of_PBEsol's_shift_eV": {"initial_state": 1.53, "final_state": -0.03}, "change_eV": {"HSE06": 2.15, "r²SCAN": 1.97, "PBEsol": 1.85}, "parts_of_PBEsol's_change_eV": {"initial_state": 1.95, "final_state": -0.1}, "size_check_eV": -0.02}, {"atom": "N151", "which": "1.9 Å from the defect's centre", "place": "0.9 Å into the GaN from interface 1", "bonds_angstrom": {"Si172": 1.777, "Ga149": 1.883, "Ga129": 1.955, "Ga133": 1.959}, "iao_charge": -0.93, "N 1s shift, eV": {"HSE06": 1.08, "r²SCAN": 1.05, "PBEsol": 0.98}, "parts_of_PBEsol's_shift_eV": {"initial_state": 0.62, "final_state": 0.36}, "change_eV": {"HSE06": 1.09, "r²SCAN": 1.04, "PBEsol": 0.99}, "parts_of_PBEsol's_change_eV": {"initial_state": 1.08, "final_state": -0.09}, "size_check_eV": -0.02}], "near_atoms_angstrom": {"Ga149": [0.0, 0.0, 0.0], "N139": [1.58, -0.76, -0.63], "N132": [-1.59, -0.78, -0.57], "N151": [-0.02, 1.88, 0.15], "Ga113": [-1.62, -0.12, -2.47], "Ga114": [1.6, -0.11, -2.51], "Ga133": [1.61, 2.54, -0.71], "Si172": [-0.09, 2.5, 1.81], "Ga129": [-1.63, 2.56, -0.74], "Ga131": [-1.58, -2.73, -0.36], "Ga137": [1.6, -2.72, -0.54], "Ga150": [3.2, -0.14, 0.3], "Ga145": [-3.21, -0.15, 0.34], "O214": [1.29, 1.95, 2.43], "O244": [-1.47, 1.9, 2.39], "N155": [0.12, -3.33, 0.7], "N107": [-0.02, -0.73, -3.37]}, "PBEsol's initial-state changes of the near atoms' lines, with no hole, eV": {"Ga149 2p": 1.95, "N139 1s": 1.0, "N132 1s": 1.05, "N151 1s": 1.08, "Ga113 2p": 0.7, "Ga114 2p": 0.67, "Ga133 2p": 0.61, "Si172 2p": 0.68, "Ga129 2p": 0.61, "Ga131 2p": 0.51, "Ga137 2p": 0.52, "Ga150 2p": 0.56, "Ga145 2p": 0.56, "O214 1s": 0.65, "O244 1s": 0.66, "N155 1s": 0.47, "N107 1s": 0.52}}, {"charge": "0", "net_spin_moment_mu_B": 1, "hirshfeld_spins_in_dft's_HSE06": {"Ga149": 0.53}, "Fermi levels at which our DFT code's HSE06 has it lowest of the charges that stayed at the defect, in eV over the valence edge of GaN where that layer comes nearest, in a gap of 3.21 eV": [2.86, 3.21], "place": "0.6 Å into the GaN from interface 1", "atoms_with_a_hole": [{"atom": "Ga149", "which": "0.0 Å from the defect's centre", "place": "0.6 Å into the GaN from interface 1", "bonds_angstrom": {"N132": 1.988, "N139": 1.992, "N151": 2.019}, "bond_angles_degrees": [105, 105, 105], "iao_charge": 0.6, "Ga 2p shift, eV": {"HSE06": -0.22, "r²SCAN": -0.23, "PBEsol": -0.23}, "parts_of_PBEsol's_shift_eV": {"initial_state": -0.2, "final_state": -0.03}, "change_eV": {"HSE06": 0.18, "r²SCAN": 0.12, "PBEsol": 0.12}, "parts_of_PBEsol's_change_eV": {"initial_state": 0.23, "final_state": -0.11}, "size_check_eV": 0.0}, {"atom": "N151", "which": "2.0 Å from the defect's centre", "place": "0.9 Å into the GaN from interface 1", "bonds_angstrom": {"Si172": 1.758, "Ga129": 1.917, "Ga133": 1.921, "Ga149": 2.019}, "iao_charge": -0.94, "N 1s shift, eV": {"HSE06": -0.08, "r²SCAN": -0.07, "PBEsol": -0.08}, "parts_of_PBEsol's_shift_eV": {"initial_state": -0.37, "final_state": 0.29}, "change_eV": {"HSE06": -0.08, "r²SCAN": -0.08, "PBEsol": -0.06}, "parts_of_PBEsol's_change_eV": {"initial_state": 0.09, "final_state": -0.15}, "size_check_eV": 0.0}], "near_atoms_angstrom": {"Ga149": [0.0, 0.0, 0.0], "N132": [-1.59, -0.66, -1.0], "N139": [1.57, -0.63, -1.05], "N151": [-0.03, 2.0, -0.24], "Si172": [-0.08, 2.64, 1.4], "Ga131": [-1.57, -2.58, -0.76], "Ga137": [1.6, -2.56, -0.93], "Ga150": [3.16, -0.03, -0.11], "Ga145": [-3.18, -0.04, -0.08], "O214": [1.29, 2.13, 2.05], "N155": [0.12, -3.22, 0.31], "O244": [-1.47, 2.07, 2.01], "Ga113": [-1.59, 0.0, -2.83], "Ga133": [1.58, 2.63, -1.1], "Ga114": [1.57, 0.01, -2.87], "Ga129": [-1.6, 2.65, -1.13], "O222": [0.66, -1.6, 2.84]}, "PBEsol's initial-state changes of the near atoms' lines, with no hole, eV": {"Ga149 2p": 0.23, "N132 1s": 0.09, "N139 1s": 0.03, "N151 1s": 0.09, "Si172 2p": 0.04, "Ga131 2p": 0.0, "Ga137 2p": 0.0, "Ga150 2p": 0.01, "Ga145 2p": 0.02, "O214 1s": 0.07, "N155 1s": -0.01, "O244 1s": 0.07, "Ga113 2p": 0.04, "Ga133 2p": 0.03, "Ga114 2p": 0.02, "Ga129 2p": 0.03, "O222 1s": 0.12}}], "agreement_of_the_functionals_on_the_changes": {"margin": 0.1, "all methods": {"on_each_atom's_sign": {"agree": 3, "disagree": 0, "too_close_to_tell": 1}, "on_each_pair's_order": {"agree": 6, "disagree": 0}}, "r²SCAN against HSE06": {"on_each_atom's_sign": {"agree": 3, "disagree": 0, "too_close_to_tell": 1}, "on_each_pair's_order": {"agree": 6, "disagree": 0}, "mean_difference": -0.0725, "mean_absolute_difference_as_percent_of_the_mean_size": 8.3, "mean_absolute_difference_in_changes_between_atoms_as_percent_of_their_mean_size": 7.2}, "PBEsol against HSE06": {"on_each_atom's_sign": {"agree": 3, "disagree": 0, "too_close_to_tell": 1}, "on_each_pair's_order": {"agree": 6, "disagree": 0}, "mean_difference": -0.11, "mean_absolute_difference_as_percent_of_the_mean_size": 13.7, "mean_absolute_difference_in_changes_between_atoms_as_percent_of_their_mean_size": 13.2}}, "median minutes for one hole on 32 CPUs, with each functional starting from the last one's orbitals": {"PBEsol": 7.8, "r²SCAN": 7.9, "HSE06": 61.7}, "run_times": ["single points of the ground state in VASP, in PBEsol, then r²SCAN, then HSE06, 3 runs (268 to 269 atoms): 4,756 to 6,446 s each on 32 vCPUs (AMD EPYC).", "single points with a core hole in VASP, in PBEsol, then r²SCAN, then HSE06, 8 runs (268 to 269 atoms): 3,407 to 11,215 s each on 32 vCPUs (AMD EPYC).", "single points with a core hole in VASP, in PBEsol, then r²SCAN, 2 runs (268 atoms): 1,321 to 1,903 s each on 32 vCPUs (AMD EPYC)."]}